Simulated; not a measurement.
{"formula": "Ni2ZrSnO6", "space_group": "R3", "property": "electronic permittivity and Born charges", "method": {"name": "HSE06 perturbation theory, with the ions held, on the structure from r²SCAN+U (U = 2.4 eV on Ni), in its magnetic order", "program": "dft", "known_error": "In our tests of HSE06 on 15 magnetic insulators, beside four in which it gave no value or didn't finish, the electronic permittivity was typically 6% from the measured one, and no crystal's mean error was much over 10%, except in two compounds of Eu, whose values were 20 and 51% too high."}, "notes": ["The indices and the reflectance, at normal incidence, hold well below the gap and above the vibrations, and the polarisability is by Clausius and Mossotti's relation. A single permittivity is a mean over directions, and the single index and the reflectance follow from the mean electronic permittivity. The principal indices are listed lowest first, and the birefringence is their spread.", "Tensors have x along a and y in the plane of a and b, and a Born tensor is that of the atom at its site's listed position, with a row for each direction of the field. An element's sites are numbered in the structure's order.", "The structure's stability wasn't tested in HSE06.", "The values leave out spin–orbit coupling.", "The remaining notes are on the crystal's structure and ground state.", "In our tests on oxides of divalent Mn or Ni, the gap in r²SCAN with a U was mostly too narrow, by up to 1.8 eV.", "r²SCAN+U can choose the wrong magnetic order, or give one to a crystal that really has none."], "values": {"electronic_permittivity": 4.33, "refractive_index": 2.08, "principal_refractive_indices": [2.062, 2.089, 2.089], "birefringence": 0.027, "reflectance_below_the_gap": 0.123, "electronic_polarisability_Å3_per_formula_unit": 14.1, "electronic_permittivity_tensor": [[4.36, 0, 0], [0, 4.36, 0], [0, 0, 4.25]], "born_charges_e": [{"site": "Ni1", "mean": 2.01, "tensor": [[2.02, -0.07, 0], [0.07, 2.02, 0], [0, 0, 2.01]]}, {"site": "Ni2", "mean": 1.99, "tensor": [[2.02, 0.03, 0], [-0.03, 2.02, 0], [0, 0, 1.95]]}, {"site": "Zr", "mean": 5.36, "tensor": [[5.46, -0.39, 0], [0.39, 5.46, 0], [0, 0, 5.14]]}, {"site": "Sn", "mean": 4.41, "tensor": [[4.38, 0.39, 0], [-0.39, 4.38, 0], [0, 0, 4.48]]}, {"site": "O1", "mean": -2.34, "tensor": [[-1.95, -0.22, -0.47], [-0.16, -2.85, -0.62], [-0.56, -0.73, -2.23]]}, {"site": "O2", "mean": -2.25, "tensor": [[-1.99, -0.13, 0.26], [-0.23, -2.45, -0.57], [0.29, -0.56, -2.3]]}]}, "structure": {"cell": {"a": 5.228, "c": 14.203}, "sites": [["Ni", "3a", 0, 0, 0], ["Ni", "3a", 0, 0, 0.4963], ["Zr", "3a", 0, 0, 0.2043], ["Sn", "3a", 0, 0, 0.7007], ["O", "9b", 0.0014, 0.6995, 0.6005], ["O", "9b", 0.0303, 0.3604, 0.7653]], "relaxed_in": "r²SCAN+U (U = 2.4 eV on Ni)", "starting_structure": "a calculated one from the Alexandria database"}, "ground_state": {"method": "r²SCAN+U", "program": "dft", "energy_above_hull_meV_per_atom": 51, "magnetic_order": "ferrimagnetic"}, "notes_on_the_results": {"notes": ["The remaining notes are on the crystal's structure and ground state.", "Its opposed Ni moments are equal, as in an antiferromagnet, and it counts as ferrimagnetic only because no symmetry relates their sites."]}, "run_times": {"this_property": ["HSE06 single point (10 atoms, 25 k-points, spin-polarised): 16 s on 16 vCPUs (Intel Xeon).", "HSE06 DFPT permittivity and Born charges with their ground state (10 atoms, 25 k-points, further k-points of its own for the field's response, spin-polarised): 3.6 min on 16 vCPUs (Intel Xeon).", "Together these used 62 vCPU-minutes."]}}